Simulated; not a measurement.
{"formula": "VO2F", "space_group": "P2_12_12_1", "property": "Bader charges", "method": {"name": "r²SCAN, with Bader's analysis of the density", "program": "our DFT code", "known_error": "In our tests on over 100 crystals, our DFT code's and VASP's mean charges of an element differed by 0.01 e in the median, and by about 0.3 e at most, in perchlorates, where our DFT code's match a calculation with all the electrons."}, "notes": ["Sites are numbered by element in the order of the structure's list, and are given only where an element's atoms differ by 0.05 e or more.", "A Bader charge is not an oxidation state: in a salt it's usually smaller, and in an alloy it also counts how the atoms share the space.", "Our own script averages the atoms' charges, and gives any maximum of the density on a bond between two like atoms of a non-metal or metalloid to those atoms.", "The remaining notes are on the crystal's structure and ground state.", "In our tests on thirteen oxides of pentavalent V, the gap in r²SCAN was from 13% narrower than the measured one to 30% wider, and more often wider."], "structure": {"cell": {"a": 4.906, "b": 5.057, "c": 8.675}, "sites": [["V", "4a", 0.12, 0.1324, 0.127], ["O", "4a", 0.0948, 0.6506, 0.5168], ["O", "4a", 0.0706, 0.3815, 0.2516], ["F", "4a", 0.1165, 0.1058, 0.6196]], "relaxed_in": "r²SCAN", "starting_structure": "a calculated one from the Materials Project"}, "values": {"mean_charges_e": {"V": 2.38, "O": -0.89, "F": -0.6}, "charges_of_unlike_sites_e": {"O1": -0.86, "O2": -0.91}, "mean_basin_volumes_Å3": {"V": 7.1, "O": 15.1, "F": 16.6}}, "ground_state": {"method": "r²SCAN", "program": "our DFT code", "energy_above_hull_meV_per_atom": 48, "magnetic_order": "none"}, "notes_on_the_results": {"notes": ["The remaining notes are on the crystal's structure and ground state.", "Another structure of this formula, one from the Materials Project in space group Cc, lies 44 meV per atom below the crystal."]}, "run_times": {"this_property": ["Our DFT code, r²SCAN single point with Bader charges (16 atoms, 180 k-points): 33 s on 4 vCPUs (Intel Xeon)."]}}